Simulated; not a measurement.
{"formula": "CsNa3Hg", "space_group": "P2_1/m", "property": "relaxed structure and formation energy", "method": {"name": "r²SCAN", "program": "our DFT code", "known_error": "On alloys and other crystals with few anions or none in our tests, it missed measured formation enthalpies by 0.05 eV per atom and volumes by 1.5% on average. Its competing phases and elements may have used any of our builds. Put on one zero, their energies agreed within 0.13 meV per atom in nine of ten, but about one magnetic run in fifty ended in another state."}, "notes": ["A learned potential took the relaxation's first steps, and DFT finished it. No distortion of lower symmetry was looked for, except any that an order of spins or orbitals brings, so the crystal may be unstable against one.", "The values with spin–orbit coupling rest on a further run, with no atom moved. All the others leave it out. In our tests on six compounds, our DFT code and VASP differed by 0.01 eV per atom on average in the coupling's effect on the formation energy.", "The hull is built from a list of measured and predicted phases of these elements, in the same method. Most of those were relaxed by a learned potential and then loosely by DFT, which in a few left the potential's cell as it was.", "The states at the Fermi level are averaged over about 0.1 eV.", "A label such as Na1 counts that element's sites, in the structure's order.", "The formation energy is relative to bcc Cs, bcc Na and solid Hg.", "Our list of phases has no other structure of this formula, so none was compared."], "values": {"formation_energy_eV_per_atom": -0.111, "energy_above_hull_meV_per_atom": 10, "cohesive_energy_eV_per_atom": 0.99, "band_gap_eV": 0.0, "states_at_fermi_level_per_eV_per_atom": 0.5, "unenhanced_sommerfeld_coefficient_mJ_per_K2_per_mol_of_atoms": 1.17, "density_g_per_cm3": 3.11, "volume_Å3_per_atom": 42.95, "magnetic_order": "none", "formation_energy_with_spin_orbit_eV_per_atom": -0.128, "band_gap_with_spin_orbit_eV": 0.0, "states_at_fermi_level_with_spin_orbit_per_eV_per_atom": 0.44, "dimensions_of_bonding": 3, "is_polar": false, "nearest_neighbours_Å": {"Na–Hg": 3.17, "Cs–Hg": 3.86}, "neighbours": {"Cs": "2 Hg at 3.86 Å, 11 Na at 4.24 to 5.09 Å and 2 Cs at 4.79 Å [2 more Cs at 5.03 Å]", "Na1": "1 Hg at 3.17 Å, 6 Na (2 at 3.70, 2 at 3.85 and 2 at 3.93 Å) and 3 Cs at 4.57 Å [1 more Na at 4.51 Å]", "Na2": "3 Hg (2 at 3.23 and 1 at 3.27 Å), 5 Na (1 at 3.54, 2 at 3.59 and 2 at 3.85 Å) and 4 Cs (1 at 4.34, 2 at 4.36 and 1 at 4.99 Å)", "Na3": "3 Hg (2 at 3.23 and 1 at 3.28 Å), 5 Na (1 at 3.54, 2 at 3.57 and 2 at 3.70 Å) and 3 Cs (2 at 4.24 and 1 at 4.25 Å)", "Hg": "7 Na at 3.17 to 3.28 Å and 2 Cs at 3.86 Å"}, "lowest_mixture_of_other_formulas": [{"formula": "Na8Hg3", "space_group": "R-3c", "share_of_atoms": 0.733, "formation_energy_eV_per_atom": -0.164, "structure_is_from": "the Materials Project"}, {"formula": "Cs", "share_of_atoms": 0.2}, {"formula": "Na", "share_of_atoms": 0.067}], "energy_above_that_mixture_meV_per_atom": 10}, "structure": {"cell": {"a": 9.224, "b": 5.035, "c": 9.618, "beta": 105.95}, "sites": [["Cs", "2e", 0.1829, 0.25, 0.1759], ["Na", "2e", 0.1301, 0.25, 0.6351], ["Na", "2e", 0.625, 0.25, 0.099], ["Na", "2e", 0.6231, 0.25, 0.466], ["Hg", "2e", 0.487, 0.25, 0.7475]], "relaxed_in": "r²SCAN", "before_relaxation": {"source": "a calculated one from the Alexandria database", "space_group": "P2_1/m", "cell": {"a": 9.008, "b": 5.193, "c": 9.535, "beta": 105.54}, "sites": [["Cs", "2e", 0.1796, 0.25, 0.1763], ["Na", "2e", 0.1177, 0.25, 0.6322], ["Na", "2e", 0.6318, 0.25, 0.101], ["Na", "2e", 0.6332, 0.25, 0.4676], ["Hg", "2e", 0.4861, 0.25, 0.7473]]}}, "notes_on_the_results": {"notes": ["No moments survive from a start with parallel spins."]}, "run_times": {"relaxation_and_ground_state": ["The learned potential PET-MAD, first guess at the structure, which DFT may not use (10 atoms): 17 s on 4 vCPUs (AMD EPYC).", "Our DFT code, r²SCAN single point, 2 runs (10 atoms): 10 s (72 k-points, light settings) and 52 s (24 k-points, spin-polarised) on 4 vCPUs (Intel Xeon).", "Our DFT code, r²SCAN single point (10 atoms, 72 k-points, spin-polarised, light settings): 10 s on 16 vCPUs (Intel Xeon).", "Our DFT code, r²SCAN relaxation, 2 runs (10 atoms): 30 s (100 k-points, 6 steps) and 36 s (210 k-points, 4 steps) on 16 vCPUs (Intel Xeon).", "Our DFT code, r²SCAN single point with band energies (10 atoms, 120 k-points, bands at 180 k-points): 16 s on 16 vCPUs (Intel Xeon).", "Our DFT code, r²SCAN single point with density of states (10 atoms, 50 k-points, 400-point k-mesh for the density of states): 21 s on 16 vCPUs (Intel Xeon).", "Our DFT code, r²SCAN+SOC single point with density of states (10 atoms, 50 k-points, 400-point k-mesh for the density of states): 70 s on 16 vCPUs (Intel Xeon).", "Together these used 54 vCPU-minutes."]}}